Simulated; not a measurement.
{"material": "Fm-3m ScAs(100) on Cmcm BaCu₄S₃(010)", "family": "metals on semiconductors and insulators", "design": {"substrate": "BaCu4S3", "film": "ScAs", "fit": 1}, "method": "One abrupt interface between two stoichiometric slabs in vacuum, at 0 K, with the film strained to the substrate. Indices are on the axes of each space group's standard setting. Each crystal was relaxed beforehand in r²SCAN+rVV10 in VASP. The learned potential PET-MAD ranked its faces and endings, and with D3 chose the arrangement, and but for magnetic metals and some other magnets set the film's thinning and inner displacements and each slab's far face, which DFT holds as they are. r²SCAN+rVV10 in our DFT code (PAW, 480 eV, dipole correction) relaxed up to 6 Å on each side of the interface, and the same atoms of each slab alone, for up to three pairs of endings. The values are those of the pair with the highest work of separation less the cost of its two cuts, which is the potential's less what the bare slabs gain in DFT. Band edges are those of the unstrained bulk crystals in HSE06, plus any spin–orbit shift from r²SCAN in VASP, lined up by the atoms' potentials in each slab's middle, and followed to the interface along any field there.", "check_against_measurements": {"summary": "The barriers were compared with published measurements on 249 pairs, whatever face was measured and with a pair's two barriers related by its measured gap, and were 0.45 eV off for electrons and 0.53 for holes (root mean square), with the largest misses on wide gaps. Their differences between two substrates under one metal beat predicting none, though for electrons only narrowly without the gaps of over 5 eV, but those between two metals on one substrate didn't: they were 0.44 eV off against 0.38, though 70% of those measured at 0.2 eV or more had the right sign. The works were compared with those of 62 pairs, mostly from liquid drops on ceramics or glass and then raised by 28% (the median by which the solid metals' calculated surface energies exceed their liquids' measured surface tensions), and were 0.76 J/m² too high on average, most of all on nitrides, SiC and diamond, and their differences were worse than predicting none (1.04 against 0.54 J/m²). The dipole is unchecked. Where two metals' barriers were calculated to differ by 0.65 eV or more, the measured difference was typically a third of that, so a ranking of metals is the calculation's, and may not hold in real contacts. The 25 electron barriers that were calculated at 0.6 eV or less, with 1.5 eV or more for holes, were 0.5 eV too low on average. About a fifth of the library was added after this comparison: most of its magnets, ordered alloys and semimetals, every crystal of over 24 atoms, and those with Pr, Nd or a noble gas. Eleven electron barriers with those metals, seven of them Cr's, were then 0.77 eV off, or 0.43 without Cr on BN, which was 2.2 eV too low. Three more were stopped unfinished.", "properties": {"electron barrier": {"bar": "missed, with an error in a change of substrate of 0.63 eV, against a bar of 0.40 and 1.31 for predicting no change", "least_change_taken_as_resolved": "0.65 eV"}, "hole barrier": {"bar": "missed, with an error in a change of substrate of 0.80 eV, against a bar of 0.40 and 1.71 for predicting no change", "least_change_taken_as_resolved": "0.8 eV"}}, "failed": {"a barrier's change between two metals on one substrate": "an error of 0.44 eV, against a bar of 0.40 and 0.38 for predicting no change", "work of separation": "an error in a change of 1.04 J/m², against a bar of 0.45 and 0.54 for predicting no change"}}, "known_limit": "Against measurements of liquid metals on crystals with a gap, this method's works of separation did worse than predicting no change. They are those of ideal, clean faces, and can be many times the measured ones, above all on diamond, SiC and nitrides. Our DFT code often warns that a k-mesh, which is shifted off Γ, lacks the crystal's symmetry. For 107 bulk crystals with that warning, the HSE06 gaps were within 0.1 eV of VASP's. Its effect on the slabs is untested.", "warnings": ["Nothing tests how far the two crystals would react in time, or whether this interface could be grown. Other faces, endings or oxygen contents can give very different values."], "caution": "Some of these results are doubtful; see the notes after them.", "substrate": {"formula": "BaCu4S3", "space_group": "Cmcm", "lattice_lengths_A": [3.927, 14.27, 10.082], "face": "(010)", "cells_in_the_ending": 1, "outer_planes_before_relaxing": "Ba, S₂ at 1.5 Å, Cu₂ at 2.3 Å, S at 2.8 Å (the cut goes through a plane of Ba₂, and leaves it partly filled, with Ba)", "on_the_relaxed_bare_face": "each element's outermost atom lies at a depth of 0.0 Å for Ba, 0.5 Å for S and 1.2 Å for Cu", "hse06_gap_eV": 0.87, "r2scan_rvv10_gap_without_spin_orbit_coupling_eV": 0.17, "spin_orbit_coupling_included": true, "bare_ionisation_energy_eV": 3.26, "bare_electron_affinity_eV": 2.39}, "film": {"formula": "ScAs", "space_group": "Fm-3m", "lattice_lengths_A": [5.47, 5.47, 5.47], "face": "(100)", "cells_in_the_ending": 1, "outer_planes_before_relaxing": "ScAs, ScAs at 2.7 Å", "on_the_relaxed_bare_face": "each element's outermost atom lies at a depth of 0.0 Å for As and 0.2 Å for Sc", "note": "The lattice lengths are the unstrained crystal's, and the bare levels the strained film's.", "bare_work_function_eV": 4.33}, "fit": "5 cells of ScAs(100) on 2 of BaCu₄S₃(010), with [011] along [100], in 79.2 Å² and 178 atoms; the film is strained by +4.3% and +1.5% in the plane and −1.0% along its normal", "values": {"electron_barrier_eV": 0.08, "hole_barrier_eV": 0.79, "work_of_separation_J_per_m2": 0.81, "shortest_distance_across_A": 2.4, "interface_dipole_eV": 1.86}, "standard_errors": {"electron_barrier_eV": 0.2, "hole_barrier_eV": 0.2, "interface_dipole_eV": 0.2}, "definitions": {"electron_barrier_eV": "The substrate's conduction edge less the Fermi level.", "hole_barrier_eV": "The Fermi level less the substrate's valence edge.", "work_of_separation_J_per_m2": "The energy to part the interface into two relaxed slabs, with the film still strained.", "shortest_distance_across_A": "The shortest distance between an atom of the substrate and one of the film.", "interface_dipole_eV": "How far joining raises the film's levels against the substrate's, from where a common vacuum level puts them.", "standard_errors": "Rough allowances for tied endings, a field in a slab, charge in r²SCAN's bands or a semimetal's gap on the k-mesh. They aren't statistical, and leave out the method's own error."}, "search": ["the learned potential PET-MAD, with D3's dispersion, relaxed 32 placings, and has a work of separation of 0.95 J/m² for this one", "BaCu₄S₃ ends, before relaxing and in one cell of its face, in Ba, S₂ at 1.5 Å, Cu₂ at 2.3 Å, S at 2.8 Å (the cut goes through a plane of Ba₂, and leaves it partly filled, with Ba)", "ScAs ends, before relaxing and in one cell of its face, in ScAs, ScAs at 2.7 Å"], "other_endings": [], "bonding": "shortest distance across 2.40 Å (As–Cu, the film's atom first); contacts within 1.17 times their covalent radii and 0.7 Å of both atoms' shortest: As–Cu 5.1 per nm² at 2.40–2.51 Å, Sc–S 3.8 per nm² at 2.49–2.83 Å, As–Ba 2.5 per nm² at 3.05–3.10 Å, Sc–Cu 2.5 per nm² at 3.05–3.06 Å", "structure": {"cell_A": [[3.927, 0.0, 0.0], [0.0, 20.164, 0.0], [0.0, 0.0, 53.76]], "symbols": "Ba S S Cu Cu S Cu Cu Cu Cu S Cu Cu S S Ba Ba S S Cu Cu S Cu Cu Cu Cu S Cu Cu S S Ba Ba S S Cu Cu S Cu Cu Cu Cu S Cu Cu S S Ba Ba S S Cu Cu S Cu Cu Cu Cu S Cu Cu S S Ba Ba S S Cu Cu S Cu Cu Cu Cu S Cu Cu S S Ba Ba S S Cu Cu S Cu Cu Cu Cu S Cu Cu S S Ba Ba S S Cu Cu S Cu Cu Cu Cu S Cu Cu S S Ba Ba S S Cu Cu S Cu Cu Cu Cu S Cu Cu S S Ba Sc As Sc As Sc As Sc As Sc As Sc As Sc As Sc As Sc As Sc As Sc As Sc As Sc As Sc As Sc As Sc As Sc As Sc As Sc As Sc As Sc As Sc As Sc As Sc As Sc As", "substrate_atoms": 128, "positions_from_the_learned_potential_A": [[1.96, 7.56, 6.91], [3.92, 9.79, 7.4], [3.92, 5.33, 7.4], [1.96, 0.53, 8.15], [1.96, 4.51, 8.15], [1.96, 2.52, 9.18], [3.93, 6.29, 9.48], [0.01, 8.84, 9.48], [3.92, 3.77, 9.67], [3.92, 1.28, 9.67], [1.96, 7.56, 10.25], [1.96, 9.84, 10.89], [1.96, 5.28, 10.89], [0.0, 0.51, 11.77], [0.0, 4.53, 11.77], [0.0, 7.56, 13.15], [1.96, 2.52, 13.24], [1.96, 9.57, 14.61], [1.96, 5.55, 14.61], [0.0, 0.22, 15.43], [0.0, 4.82, 15.43], [0.0, 2.52, 15.93], [1.96, 6.32, 16.74], [1.96, 8.8, 16.74], [1.96, 3.76, 16.78], [1.96, 1.28, 16.78], [0.0, 7.56, 17.59], [3.93, 9.86, 18.09], [3.93, 5.26, 18.09], [1.96, 0.51, 18.91], [1.96, 4.53, 18.91], [1.96, 7.56, 20.28], [3.93, 2.52, 20.38], [0.0, 9.57, 21.75], [0.0, 5.55, 21.75], [1.96, 0.22, 22.57], [1.96, 4.82, 22.57], [1.96, 2.52, 23.07], [3.93, 6.32, 23.87], [3.93, 8.8, 23.87], [0.0, 3.76, 23.92], [0.0, 1.28, 23.92], [1.96, 7.56, 24.72], [1.96, 9.86, 25.22], [1.96, 5.26, 25.22], [3.93, 0.51, 26.04], [3.93, 4.53, 26.04], [0.0, 7.56, 27.42], [1.96, 2.52, 27.51], [1.96, 9.57, 28.88], [1.96, 5.55, 28.88], [3.91, 0.29, 29.53], [0.0, 4.94, 29.73], [0.01, 2.58, 30.09], [1.99, 6.36, 31.05], [1.97, 8.95, 31.36], [1.97, 3.85, 30.94], [1.96, 1.23, 30.86], [0.02, 7.54, 31.56], [0.06, 8.43, 33.79], [0.02, 5.97, 33.69], [2.0, 0.18, 32.89], [1.99, 4.9, 33.07], [0.03, 2.48, 33.13], [1.96, 17.65, 6.91], [3.92, 19.87, 7.4], [3.92, 15.42, 7.4], [1.96, 10.61, 8.15], [1.96, 14.59, 8.15], [1.96, 12.6, 9.18], [3.93, 16.37, 9.48], [0.01, 18.92, 9.48], [3.92, 13.85, 9.67], [3.92, 11.36, 9.67], [1.96, 17.64, 10.25], [1.96, 19.92, 10.89], [1.96, 15.36, 10.89], [0.0, 10.59, 11.77], [0.0, 14.61, 11.77], [0.0, 17.64, 13.15], [1.96, 12.6, 13.24], [1.96, 19.65, 14.61], [1.96, 15.64, 14.61], [0.0, 10.3, 15.43], [0.0, 14.9, 15.43], [0.0, 12.6, 15.93], [1.96, 16.4, 16.74], [1.96, 18.89, 16.74], [1.96, 13.84, 16.78], [1.96, 11.36, 16.78], [0.0, 17.64, 17.59], [3.93, 19.94, 18.09], [3.93, 15.35, 18.09], [1.96, 10.59, 18.91], [1.96, 14.61, 18.91], [1.96, 17.64, 20.28], [3.93, 12.6, 20.38], [0.0, 19.65, 21.75], [0.0, 15.64, 21.75], [1.96, 10.3, 22.57], [1.96, 14.9, 22.57], [1.96, 12.6, 23.07], [3.93, 16.4, 23.87], [3.93, 18.89, 23.87], [0.0, 13.84, 23.92], [0.0, 11.36, 23.92], [1.96, 17.64, 24.72], [1.96, 19.94, 25.22], [1.96, 15.35, 25.22], [3.93, 10.59, 26.04], [3.93, 14.61, 26.04], [0.0, 17.64, 27.42], [1.96, 12.6, 27.51], [1.96, 19.65, 28.88], [1.96, 15.64, 28.88], [0.0, 9.52, 30.02], [0.01, 14.97, 29.79], [0.02, 12.66, 30.06], [2.18, 16.52, 30.99], [1.39, 18.88, 31.03], [1.99, 13.86, 31.04], [1.99, 11.33, 30.31], [0.15, 17.2, 32.06], [0.01, 19.08, 33.46], [0.13, 15.44, 33.64], [2.02, 9.61, 33.51], [2.06, 14.15, 33.29], [0.06, 11.81, 32.98], [2.0, 13.4, 46.68], [0.04, 11.38, 46.85], [0.04, 11.38, 44.1], [2.0, 13.39, 44.07], [2.01, 13.39, 41.38], [0.04, 11.38, 41.38], [0.04, 11.4, 38.7], [2.01, 13.44, 38.67], [2.01, 13.59, 35.93], [0.05, 11.55, 36.07], [2.0, 9.37, 46.68], [0.04, 7.35, 46.85], [0.04, 7.35, 44.1], [2.0, 9.36, 44.07], [2.01, 9.36, 41.38], [0.04, 7.34, 41.38], [0.04, 7.32, 38.61], [2.01, 9.35, 38.66], [2.01, 9.51, 35.97], [0.04, 7.22, 35.84], [2.0, 5.33, 46.68], [0.04, 3.31, 46.85], [0.04, 3.31, 44.1], [2.0, 5.33, 44.07], [2.01, 5.33, 41.38], [0.04, 3.31, 41.38], [0.04, 3.34, 38.73], [2.0, 5.32, 38.62], [2.0, 5.17, 35.84], [0.04, 3.17, 36.1], [2.0, 1.3, 46.68], [0.04, 19.44, 46.85], [0.04, 19.45, 44.1], [2.0, 1.3, 44.07], [2.01, 1.3, 41.38], [0.04, 19.44, 41.38], [0.04, 19.4, 38.69], [2.0, 1.26, 38.73], [2.0, 1.17, 36.16], [0.03, 19.41, 35.9], [2.0, 17.43, 46.68], [0.04, 15.41, 46.85], [0.04, 15.41, 44.1], [2.0, 17.43, 44.07], [2.01, 17.43, 41.38], [0.04, 15.41, 41.38], [0.04, 15.41, 38.7], [2.0, 17.44, 38.69], [2.0, 17.47, 36.03], [0.04, 15.56, 36.02]], "relaxed_positions_A": [[1.96, 7.56, 6.91], [3.92, 9.79, 7.4], [3.92, 5.33, 7.4], [1.96, 0.53, 8.15], [1.96, 4.51, 8.15], [1.96, 2.52, 9.18], [3.93, 6.29, 9.48], [0.01, 8.84, 9.48], [3.92, 3.77, 9.67], [3.92, 1.28, 9.67], [1.96, 7.56, 10.25], [1.96, 9.84, 10.89], [1.96, 5.28, 10.89], [0.0, 0.51, 11.77], [0.0, 4.53, 11.77], [0.0, 7.56, 13.15], [1.96, 2.52, 13.24], [1.96, 9.57, 14.61], [1.96, 5.55, 14.61], [0.0, 0.22, 15.43], [0.0, 4.82, 15.43], [0.0, 2.52, 15.93], [1.96, 6.32, 16.74], [1.96, 8.8, 16.74], [1.96, 3.76, 16.78], [1.96, 1.28, 16.78], [0.0, 7.56, 17.59], [3.93, 9.86, 18.09], [3.93, 5.26, 18.09], [1.96, 0.51, 18.91], [1.96, 4.53, 18.91], [1.96, 7.56, 20.28], [3.93, 2.52, 20.38], [0.0, 9.57, 21.75], [0.0, 5.55, 21.75], [1.96, 0.22, 22.57], [1.96, 4.82, 22.57], [1.96, 2.52, 23.07], [3.93, 6.32, 23.87], [3.93, 8.8, 23.87], [0.0, 3.76, 23.92], [0.0, 1.28, 23.92], [1.96, 7.56, 24.72], [1.96, 9.86, 25.22], [1.96, 5.26, 25.22], [3.93, 0.51, 26.04], [3.93, 4.53, 26.04], [0.0, 7.56, 27.42], [1.96, 2.52, 27.51], [1.96, 9.57, 28.88], [1.96, 5.55, 28.88], [3.92, 0.27, 29.54], [0.0, 4.96, 29.74], [0.01, 2.57, 30.11], [1.98, 6.29, 31.1], [1.97, 8.92, 31.35], [1.97, 3.81, 30.89], [1.96, 1.19, 30.86], [0.02, 7.53, 31.58], [0.06, 8.44, 33.81], [0.03, 5.98, 33.71], [2.01, 0.18, 32.89], [1.99, 4.91, 33.1], [0.03, 2.48, 33.16], [1.96, 17.65, 6.91], [3.92, 19.87, 7.4], [3.92, 15.42, 7.4], [1.96, 10.61, 8.15], [1.96, 14.59, 8.15], [1.96, 12.6, 9.18], [3.93, 16.37, 9.48], [0.01, 18.92, 9.48], [3.92, 13.85, 9.67], [3.92, 11.36, 9.67], [1.96, 17.64, 10.25], [1.96, 19.92, 10.89], [1.96, 15.36, 10.89], [0.0, 10.59, 11.77], [0.0, 14.61, 11.77], [0.0, 17.64, 13.15], [1.96, 12.6, 13.24], [1.96, 19.65, 14.61], [1.96, 15.64, 14.61], [0.0, 10.3, 15.43], [0.0, 14.9, 15.43], [0.0, 12.6, 15.93], [1.96, 16.4, 16.74], [1.96, 18.89, 16.74], [1.96, 13.84, 16.78], [1.96, 11.36, 16.78], [0.0, 17.64, 17.59], [3.93, 19.94, 18.09], [3.93, 15.35, 18.09], [1.96, 10.59, 18.91], [1.96, 14.61, 18.91], [1.96, 17.64, 20.28], [3.93, 12.6, 20.38], [0.0, 19.65, 21.75], [0.0, 15.64, 21.75], [1.96, 10.3, 22.57], [1.96, 14.9, 22.57], [1.96, 12.6, 23.07], [3.93, 16.4, 23.87], [3.93, 18.89, 23.87], [0.0, 13.84, 23.92], [0.0, 11.36, 23.92], [1.96, 17.64, 24.72], [1.96, 19.94, 25.22], [1.96, 15.35, 25.22], [3.93, 10.59, 26.04], [3.93, 14.61, 26.04], [0.0, 17.64, 27.42], [1.96, 12.6, 27.51], [1.96, 19.65, 28.88], [1.96, 15.64, 28.88], [0.01, 9.54, 30.04], [0.01, 14.96, 29.77], [0.03, 12.65, 30.07], [2.19, 16.48, 31.01], [1.4, 18.87, 31.04], [1.99, 13.83, 31.04], [2.0, 11.31, 30.35], [0.17, 17.19, 32.06], [0.02, 19.1, 33.44], [0.14, 15.43, 33.67], [2.02, 9.61, 33.51], [2.07, 14.15, 33.29], [0.07, 11.82, 33.02], [2.0, 13.39, 46.75], [0.04, 11.37, 46.92], [0.04, 11.37, 44.16], [2.0, 13.39, 44.13], [2.0, 13.39, 41.45], [0.04, 11.37, 41.45], [0.04, 11.4, 38.74], [2.01, 13.42, 38.74], [2.01, 13.58, 36.01], [0.04, 11.52, 36.1], [2.0, 9.36, 46.75], [0.04, 7.34, 46.92], [0.04, 7.34, 44.16], [2.0, 9.36, 44.13], [2.0, 9.35, 41.45], [0.04, 7.34, 41.45], [0.04, 7.33, 38.67], [2.01, 9.34, 38.71], [2.01, 9.45, 35.99], [0.04, 7.23, 35.88], [2.0, 5.33, 46.75], [0.04, 3.31, 46.92], [0.04, 3.31, 44.16], [2.0, 5.32, 44.13], [2.0, 5.32, 41.45], [0.04, 3.31, 41.45], [0.04, 3.33, 38.78], [2.0, 5.32, 38.68], [2.0, 5.2, 35.92], [0.04, 3.17, 36.13], [2.0, 1.29, 46.75], [0.04, 19.44, 46.92], [0.04, 19.44, 44.16], [2.0, 1.29, 44.13], [2.0, 1.29, 41.45], [0.04, 19.44, 41.45], [0.04, 19.39, 38.76], [2.0, 1.26, 38.79], [2.0, 1.16, 36.22], [0.03, 19.41, 35.93], [2.0, 17.43, 46.75], [0.04, 15.41, 46.92], [0.04, 15.41, 44.16], [2.0, 17.42, 44.13], [2.0, 17.42, 41.45], [0.04, 15.4, 41.45], [0.04, 15.4, 38.75], [2.0, 17.43, 38.74], [2.0, 17.46, 36.08], [0.04, 15.55, 36.06]], "largest_force_eV_per_A": 0.027}, "notes_on_the_results": {"warnings": ["BaCu₄S₃'s bare levels, and so the dipole, are those of its partly filled plane, and may be far from a real surface's. So may the line-up, where the crystals hardly bond.", "The Fermi level has reached r²SCAN's own conduction band, whose carriers hold it back, so the barriers are less sure. The edges are read just behind the relaxed atoms.", "ScAs has few states at its Fermi level, which its faces, strain or doping can therefore move, and it's calculated without spin–orbit coupling.", "The joined cell has rearranged, moving an atom of Cu in BaCu₄S₃ by 2.0 Å, and another search could end elsewhere.", "The calculated cell of BaCu₄S₃ differs in shape from its measured one by over 5%, so the fit and the strains may not be the real crystal's."]}, "run_times": ["structure search with the learned potential PET-MAD and D3 (178 atoms): 338 s on 16 vCPUs (Intel Xeon).", "r²SCAN+rVV10 potentials and edges of a bulk crystal in our DFT code (16 atoms): 7 s on 16 vCPUs (AMD EPYC).", "HSE06 band edges of a bulk crystal in our DFT code (16 atoms): 11 s on 16 vCPUs (AMD EPYC).", "r²SCAN+rVV10 relaxation of a slab in our DFT code, 3 runs (50 to 178 atoms): 46 to 2,062 s each on 16 vCPUs (Intel Xeon).", "r²SCAN+rVV10 single point of a slab in our DFT code, 2 runs (128 to 178 atoms): 165 to 594 s each on 60 vCPUs (AMD EPYC, Intel Xeon).", "r²SCAN+rVV10 single point of a slab in our DFT code (50 atoms): 59 s on 16 vCPUs (AMD EPYC)."]}